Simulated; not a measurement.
{"formula": "Na2Au3Si2", "space_group": "C2/m", "property": "optical response and colour of a metal", "method": {"name": "r²SCAN", "program": "dft", "known_error": "In our tests on 21 metals, its reflectance near 633 nm missed the measured one by 4 percentage points in the median, but by 19 to 28 in copper, TiN and AuAl₂, and in an earlier test by 38 in VN."}, "notes": ["The spectrum is that of independent particles, without local fields or spin–orbit coupling. The free electrons' damping isn't calculated, but taken as 0.1 eV. The transitions between bands are smeared by 0.1 eV, and their lifetimes, which would smooth peaks and dips, are left out.", "A reflectance is a flat surface's at normal incidence, and the colour is that of its mirror reflection in daylight. They and ε are means over polarisations. The film is free-standing and has that mean ε, and the sunlight is AM1.5G. The sphere is far smaller than the wavelength, and a value for a range is a mean over photon energy.", "r²SCAN puts the filled d bands of Au too high, so any transitions from them begin too low, in a true metal by some tenths of an eV.", "The lowest plasmon is taken as the first energy at which ε₁ rises through zero with an ε₂ under 2, or under 5 if that zero is sharp. The strongest peak of energy loss can lie far higher. Over 8 eV ε₁ often grazes zero, so the plasmon can be many eV wide, and another zero could have counted. Its energy hasn't been tested against measurement."], "structure": {"cell": {"a": 10.827, "b": 4.367, "c": 6.286, "beta": 114.13}, "sites": [["Na", "4i", 0.371, 0, 0.67], ["Au", "2a", 0, 0, 0], ["Au", "4i", 0.3062, 0, 0.1625], ["Si", "4i", 0.0882, 0, 0.6961]], "relaxed_in": "r²SCAN", "starting_structure": "a guess, made by putting other elements into another crystal's structure, and relaxing or resizing it with learned potentials"}, "values": {"unscreened_plasma_energy_of_free_electrons_eV": 4.3, "least_unscreened_plasma_energy_over_polarisations_eV": 2.89, "polarisation_of_plasmon_and_onset": "in the direction in which the crystal conducts best", "lowest_plasmon_eV": 10.91, "interband_onset_eV": null, "reflectance_percent": {"450 nm": 48, "550 nm": 48, "633 nm": 50, "650 nm": 50}, "permittivity_at_633_nm": {"ε1": 0.15, "ε2": 15}, "interband_ε2": {"0.5 eV": 8.7, "0.75 eV": 27, "1 eV": 27, "1.25 eV": 20, "1.5 eV": 18, "2 eV": 14, "3 eV": 11, "5 eV": 5.4}, "colour_CIELAB": {"L*": 75, "a*": 0, "b*": 0, "C*": 1}, "sunlight_absorbed_by_an_opaque_piece_percent": 47, "daylight_through_a_10_nm_film_percent": 31, "width_of_hyperbolic_range_eV": 0.0, "absorption_of_a_small_sphere_in_water_um2_per_um3": {"400 to 700 nm": 18, "700 to 1350 nm": 6.6}, "mean_interband_ε2_from_800_to_2500_nm": 21}, "ground_state": {"method": "r²SCAN", "program": "dft", "energy_above_hull_meV_per_atom": 2, "magnetic_order": "none"}, "notes_on_the_results": {"notes": ["The free electrons' plasma energy is 4.30 eV (5.0 along b, 4.7 at 34° from c and 2.9 at 10° from a). The plasmon is given for light polarised in the direction in which the crystal conducts best. That polarisation's ε₁ first rises through zero at 2.34 eV, but with an ε₂ of 11 that is too damped to count as a plasmon. The lowest zero that is sharp, or has little loss, is the plasmon at 10.91 eV.", "Up to 8 eV, the mean ε₂ of the transitions between bands has a local peak of 29 at 0.9 eV. For light polarised in the direction in which the crystal conducts best, the ε₂ of the transitions between bands is already over 1 at 0.3 eV, the lowest energy that is looked at, so no onset is given. A clear window, in which it stays under 1 just above the plasmon, is looked for only where the plasmon lies under 5 eV.", "At 633 nm, by axis, ε is −6.8 + 20i at 54° from c, −1.7 + 13i along b and 8.9 + 11i at 30° from a. Depending on the polarisation, the reflectance runs from 39 to 61%, a contrast of 22 points.", "The absorption of a small sphere of it in water has no strong, clear peak between 0.5 and 5 eV, but rises to 97 μm² per μm³ by 5 eV. The sphere's plasmon needs ε₁ near −3.5 and a small ε₂.", "From 0.55 eV to 4.13 eV, ε₁ is negative for one polarisation and positive for another. But to count as hyperbolic it has to be larger in size than ε₂ in both, and no such range is 0.05 eV wide. Within that stretch it comes nearest at 0.65 eV, where ε is −16 + 25i along b and 13 + 20i perpendicular to the bc plane."]}, "run_times": {"this_property": ["r²SCAN single point with independent-particle optics (7 atoms, 480 k-points, 240-point k-mesh for the optics, 82 bands, k·p interpolation between the k-points): 90 s on 4 vCPUs (Intel Xeon)."]}}